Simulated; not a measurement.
{"formula": "PtHg4", "space_group": "Im-3m", "property": "electric field gradients and quadrupole couplings", "method": {"name": "r²SCAN", "program": "dft", "known_error": "These runs use's own PAW data, which differ from the ground state's."}, "notes": ["The gradients are for atoms at rest. Vzz is the tensor's principal value of largest size. A coupling is the size of eQVzz/h, for the isotope's tabulated quadrupole moment Q (Stone, IAEA, INDC(NDS)-0833, 2021).", "Spin–orbit coupling is left out, which can move the gradients at and beside Pt and Hg. In our tests it moved some heavy elements' by next to nothing, and Bi's in Bi₂Se₃ by over half.", "We haven't compared a gradient at Hg with measurement, so the known error doesn't cover it."], "structure": {"cell": {"a": 6.284}, "sites": [["Pt", "2a", 0, 0, 0], ["Hg", "8c", 0.25, 0.25, 0.25]], "relaxed_in": "r²SCAN", "starting_structure": "a measured one from the Crystallography Open Database"}, "values": {"sites": {"Pt": {"Vzz_1e21_V_per_m2": 0.0}, "Hg": {"Vzz_1e21_V_per_m2": -56.9, "asymmetry": 0.0, "Vzz_axis": "along ⟨111⟩ (towards a neighbouring Pt)", "isotope": "201Hg", "quadrupole_coupling_size_MHz": 533, "highest_NQR_line_MHz": 266}}}, "ground_state": {"method": "r²SCAN", "program": "dft", "energy_above_hull_meV_per_atom": 0, "magnetic_order": "none"}, "notes_on_the_results": {"notes": ["Among the atoms of Hg, Vzz lies along 4 different directions."]}, "run_times": {"this_property": ["r²SCAN single point with electric field gradients (5 atoms, 15×15×15 k-mesh): 36 s on 4 vCPUs (Intel Xeon).", "r²SCAN single point with electric field gradients on a coarser k-mesh as a check (5 atoms, 12×12×12 k-mesh): 13 s on 4 vCPUs (Intel Xeon).", "Together these used 3.3 vCPU-minutes."]}}